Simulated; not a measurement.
{"step": "CH3NH* → CH2NH* + H*", "face": "Al₃Ta(110)", "about": "Part of a network of reactions for the thermal atomic layer deposition of Al3Ta on itself. The slab was cut from the crystal at rev-vdW-DF2's lattice (a = 3.846, c = 8.550 Å), and is 8.1 Å thick, with its lowest 57% of atoms held and Al outermost. In rev-vdW-DF2 it had the lowest surface energy of 23 endings of 9 low-index faces that aren't polar, each in its smallest cell, at chemical potentials midway between those of the film's equilibria with its two neighbouring solids. In rev-vdW-DF2's tests of this slab with Cl, CO and an adatom, a finer k-mesh than the energies' moved an energy of adsorption by up to 0.01 eV (0.7%), a wider cell (where the site was the same) by 0.01 eV (0.6%), and more held layers by 0.04 eV (2.3%), where the percentages are of those energies' mean size.", "method": "Plane-wave PAW DFT in our DFT code. rev-vdW-DF2 made the structures and vibrations, from starts that learned potentials proposed, and r²SCAN+rVV10, optB88-vdW and RPBE are single points on those structures. optB88-vdW is close kin to rev-vdW-DF2, so their agreement shows little, and RPBE has no dispersion, so it binds large fragments too weakly. A star marks what is adsorbed. Each fragment is alone in its cell on a clean face, where a film that grows is crowded and rough. Energies are electronic, with no zero-point energy unless they say so. The slab is Al66Ta18, with its lowest 48 atoms held, in a cell of 1.40 nm² by 25 Å, with a dipole correction. Its k-mesh is 2×2 shifted for structures and 3×3 for energies, which are extrapolated from a Gaussian smearing of 0.2 eV. Each energy had a search for lower electronic states. rev-vdW-DF2's also tested for a magnet, and the other methods have spin only where it found one. Wavenumbers are with the slab held still, so by the reduced mass the stretch of a bond to one of its atoms is too low, by up to about half where that atom is much the lighter. Reactants and products are each at their lowest found, and apart, from runs that aren't among those timed here. Atoms count as bonded within 1.22 times the sum of their covalent radii plus 0.1 Å, and hollows of different stacking aren't told apart.", "search": "The learned potential PET-MAD began 18 scans and 40 guesses with the bonds half made, and refined the lowest, which it also tried at 24 other places. Another learned potential climbed from 32 copies of the lowest tops. DFT tried 2 of the lowest paths, and a lower one may exist. Moves between sites and conformers are taken to be faster than the step. One calculator jumped between all these structures, which is the likely cause of any warning on its trajectory's energy.", "known_errors": ["Against 15 barriers of small molecules on Ru, Rh, Ir and NiAl, derived from measurements (three are those of functionals that match molecular beams, one of them RPBE), the mean absolute error was 0.41 eV (46% of the mean size) in rev-vdW-DF2, 0.50 (55%) in r²SCAN+rVV10, 0.35 (39%) in optB88-vdW and 0.16 (18%) in RPBE. On average rev-vdW-DF2 put the 7 from the gas 0.56 eV (77%) too low, the 5 splittings on the surface 0.29 eV (31%) too low and the 3 recombinations 0.28 eV (22%) too high. In rev-vdW-DF2, 29 differences between them of over 0.2 eV (0.87 on average) were 58% off, and 86% had the right sign. So rev-vdW-DF2 missed our pass mark (0.2 eV and 25%, with differences under 50% off and 85% right in sign). RPBE met it. Trends between faces are barely tested. No measured case had a halogen, a precursor or a large ligand, or was on Mo or a silicide.", "A random 162 steps were searched again on PET-MAD alone, about three times as hard and from another seed. In rev-vdW-DF2 its top was over 0.1 eV lower (about 14% of a typical barrier) in 24, and that much higher in 11. Only 10 of the lower ones were converged saddles that lead to the products, and those were at most 0.5 eV lower.", "As a test of the program alone, VASP made r²SCAN+rVV10 single points on the same structures for 1099 steps of smaller fragments without spin. Its barriers differed from our DFT code's by a mean 0.004 eV (0.6% of their mean size), and by at most 0.03."], "outcome": "The top is a saddle that was converged on DFT's forces, with a negative curvature along its mode. DFT relaxations from its two sides gave the structures before and after it. Those could stop at 0.05 eV/Å, so either may be a shelf and no true minimum.", "top_above_the_reactants_eV": {"rev-vdW-DF2": 1.84, "r²SCAN+rVV10": 1.92, "optB88-vdW": 1.92, "RPBE": 2.12, "range": "0.28 eV, 14% of their mean size (0.08 eV without RPBE)"}, "reaction_energy_eV": {"rev-vdW-DF2": 1.19, "r²SCAN+rVV10": 1.3, "optB88-vdW": 1.2, "RPBE": 1.45, "range": "0.26 eV, 20% of their mean size (0.11 eV without RPBE)", "signs": "agree"}, "rates": {"about": "By transition-state theory, at kT/h over the highest in free energy of the top and the two sides, with no tunnelling, diffusion or count of equivalent paths. Where two fragments meet, a constant is per site, and is to be multiplied by both coverages. The adsorbate's atoms vibrate harmonically on a rigid slab, with imaginary modes and those under 50 cm⁻¹ raised to that, which understates the entropy of what is loosely bound.", "°C": [200, 300, 400], "forward": {"rev-vdW-DF2_zero_point_change_to_the_top_eV": -0.18, "rev-vdW-DF2_prefactor_over_the_top_at_300_°C_per_s": "1.6e+12", "log10_rate_constant_per_s": {"rev-vdW-DF2": [-5.5, -2.4, -0.2], "r²SCAN+rVV10": [-6.4, -3.1, -0.8], "optB88-vdW": [-6.4, -3.1, -0.8], "RPBE": [-8.5, -4.9, -2.3], "range": [3.0, 2.5, 2.1], "range_without_RPBE": [0.9, 0.7, 0.6]}}, "backward": {"rev-vdW-DF2_zero_point_change_to_the_top_eV": -0.02, "rev-vdW-DF2_prefactor_over_the_top_at_300_°C_per_s": "1.2e+13", "log10_rate_constant_per_s": {"rev-vdW-DF2": [6.3, 7.5, 8.4], "r²SCAN+rVV10": [6.6, 7.8, 8.6], "optB88-vdW": [5.5, 6.9, 7.8], "RPBE": [6.1, 7.4, 8.2], "range": [1.1, 0.9, 0.8], "range_without_RPBE": [1.1, 0.9, 0.8]}}}, "in_rev-vdW-DF2": {"apart": {"CH3NH*": "N to 2 Al", "CH2NH*": "C to 1 Ta; N to 2 Al", "H*": "H to 2 Al"}, "along_the_path": {"before": {"eV_against_the_top_on_the_structures_mesh": -1.74, "parting_C1–H2_Å": 1.1, "bonded": "N to 2 Al"}, "top": {"eV_against_the_top_on_the_structures_mesh": 0.0, "parting_C1–H2_Å": 1.53, "bonded": "C to 1 Ta; H to 1 Ta; N to 2 Al"}, "after": {"eV_against_the_top_on_the_structures_mesh": -0.31, "parting_C1–H2_Å": 2.14, "bonded": "C to 1 Ta; H to 2 Al and 1 Ta; N to 2 Al"}}, "at_the_top": {"bonds_to_the_slab_Å": {"C1–Ta(s)": [2.62], "H2–Ta(s)": [1.87], "N5–Al(s)": [1.95, 1.96]}, "own_bonds_Å": {"C1–H3": 1.1, "C1–H4": 1.1, "C1–N5": 1.49, "N5–H6": 1.03}, "bader_charge_e": -1.66, "bader_charges_e": {"C1": 0.03, "H2": -0.47, "H3": -0.0, "H4": -0.0, "N5": -1.56, "H6": 0.34}, "work_function_eV": {"clean": 4.01, "with_it": 3.69}, "d_band_centre_of_the_bonded_atoms_when_clean_eV": 0.47, "largest_move_of_a_slab_atom_Å": 0.16, "wavenumbers_cm-1": "916i 191 225 296 384 395 515 781 853 919 1095 1215 1236 1425 1634 2877 2932 3245", "structure_Å": "C1 0.00 0.00 1.40; H2 0.02 1.27 0.55; H3 -0.90 0.36 1.93; H4 0.89 0.36 1.94; N5 0.00 -1.49 1.32; H6 0.00 -1.95 2.24; Ta(s) 0.00 0.53 -1.16; Al(s) 1.45 -1.75 0.04; Al(s) -1.45 -1.75 0.04"}}, "run_times": ["a search for a fragment's poses with the learned potential PET-MAD (90 atoms): 204 s on 16 vCPUs (AMD EPYC).", "a search for a step's saddles with the learned potential PET-MAD (90 atoms): 761 s on 16 vCPUs (AMD EPYC).", "rev-vdW-DF2 search for a saddle and its ends in our DFT code, with the learned potential PET-MAD choosing the steps, 2 runs (90 atoms): 350 to 1,604 s each on 16 vCPUs (Intel Xeon).", "rev-vdW-DF2 relaxation of a slab in our DFT code (84 atoms): 35 s on 16 vCPUs (AMD EPYC).", "rev-vdW-DF2 single point on a slab in our DFT code, with a search for lower electronic states, 3 runs (84 to 90 atoms): 18 to 550 s each on 16 vCPUs (AMD EPYC, Intel Xeon).", "r²SCAN+rVV10 single point on a slab in our DFT code, with a search for lower electronic states, 2 runs (84 to 90 atoms): 126 to 142 s each on 16 vCPUs (AMD EPYC).", "optB88-vdW single point on a slab in our DFT code, with a search for lower electronic states, 2 runs (84 to 90 atoms): 29 to 106 s each on 16 vCPUs (AMD EPYC, Intel Xeon).", "RPBE single point on a slab in our DFT code, with a search for lower electronic states, 2 runs (84 to 90 atoms): 28 to 104 s each on 16 vCPUs (AMD EPYC, Intel Xeon).", "searches for saddles and their ends with a learned potential, and not DFT (90 atoms): 36 s on one shared H100.", "rev-vdW-DF2 force constants of an adsorbate by finite differences in our DFT code (90 atoms): 466 s on 16 vCPUs (AMD EPYC)."]}